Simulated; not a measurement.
{"formula": "Cd4TeS3", "space_group": "R3m", "property": "piezoelectric response", "method": {"name": "r²SCAN+rVV10, from the Berry phases and stresses of strained cells, the Born charges and the vibrations at Γ, at 0 K, with the response to a field in r²SCAN", "program": "dft", "known_error": "In our tests of r²SCAN on three crystals like wurtzite, d₃₃ was 2 to 20% from the measured one, and a soft crystal's coefficients, or those whose electrons' and atoms' parts largely cancel, can be much further off."}, "notes": ["The coefficients are the independent ones of one domain, in Voigt's notation, with x along a and y in the plane of a and b. e is for a held strain, and d for a free crystal.", "The values leave out spin–orbit coupling.", "The remaining notes are on the crystal's structure and ground state.", "With spin–orbit coupling a gap in r²SCAN+rVV10 is usually too narrow, so it needn't be nearer the real one than the gap without."], "caution": "Some of these results are doubtful; see the notes after them.", "structure": {"cell": {"a": 4.249, "c": 41.767}, "sites": [["Cd", "3a", 0, 0, 0], ["Cd", "3a", 0, 0, 0.2364], ["Cd", "3a", 0, 0, 0.4906], ["Cd", "3a", 0, 0, 0.745], ["Te", "3a", 0, 0, 0.3038], ["S", "3a", 0, 0, 0.0603], ["S", "3a", 0, 0, 0.5514], ["S", "3a", 0, 0, 0.8058]], "relaxed_in": "r²SCAN+rVV10", "starting_structure": "a calculated one from the Alexandria database"}, "values": {"largest_longitudinal_e_C_per_m2": null, "largest_longitudinal_d_pC_per_N": null, "largest_shear_d_pC_per_N": null, "size_of_hydrostatic_d_pC_per_N": null, "largest_longitudinal_g_mV_m_per_N": null, "largest_thickness_coupling_k2_percent": null, "largest_shear_thickness_coupling_k2_percent": null, "largest_clamped_film_e31f_C_per_m2": null, "largest_harvesting_figure_GPa": null, "e_C_per_m2": null, "d_pC_per_N": null}, "ground_state": {"method": "r²SCAN+rVV10", "program": "dft", "energy_above_hull_meV_per_atom": 39, "magnetic_order": "none"}, "notes_on_the_results": {"notes": ["The numbers that follow are only as calculated, and are too unsure to count as results. In r²SCAN+rVV10 the least direct gap is only 0.21 eV, under our limit of 0.3 eV, below which the response to a field may not be converged.", "Piezoelectric stress coefficients, with x along a and y in the plane of a and b: e₁₅ = −0.11, e₂₂ = 0.19, e₃₁ = −0.09 and e₃₃ = 0.37 C/m². Strain coefficients, for a free crystal, as calculated but too unsure to count: d₁₅ = −4.7, d₂₂ = 4.2, d₃₁ = −2.9 and d₃₃ = 6.9 pC/N.", "Elastic constants, with the atoms free and no field: C₁₁ = 82.3, C₁₂ = 45.0, C₁₃ = 40.4, C₃₃ = 88.0, C₄₄ = 12.1 and C₁₄ = 6.6 GPa.", "The longitudinal e is largest in size along c, at +0.37 C/m². Of that, −0.70 comes from the electrons with the atoms held, and +1.07 from the atoms' shifts, to which the vibration at 245 cm⁻¹ (80% S and 18% Cd, by kinetic energy) gives +0.72.", "A plate's most nearly longitudinal thickness vibration has a coupling k² of up to 1.8%, with the plate's normal along c. Along it, the static permittivity with the cell held is 9.6, and the stiffness against stretching is 88 GPa. A shear thickness vibration's k² is up to 3.0%, with the normal along (x, y, z) = (0.00, −0.59, 0.80). Its motion is along (x, y, z) = (0.00, 0.81, 0.58), with an e of 0.25 C/m² in size and a stiffness at zero field of 23.3 GPa. The static permittivity along that normal is 9.9.", "In a film that its substrate holds in the plane, the transverse coefficient e₃₁,f, which is the charge on its faces for a stretch in the plane, is up to 0.27 C/m² in size, with the film's normal along (x, y, z) = (0.00, −0.95, 0.32). With that normal, e₃₁,f is +0.27 C/m² for a stretch along (x, y, z) = (1.00, 0.00, 0.00), against +0.26 for one across that. Of the +0.27, −0.68 comes from the electrons with the atoms held, and +0.95 from the atoms' shifts, to which the vibration at 221 cm⁻¹ (79% S and 21% Cd, by kinetic energy) gives +0.68. The harvesting figure e₃₁,f²/ε is up to 0.8 GPa, with the normal along c, where e₃₁,f is 0.26 C/m² in size and the film's relative permittivity is 9.8.", "In size, the largest longitudinal d is 6.9 pC/N, along c. The largest voltage coefficient g of a plate with electrodes on its faces, which is d over the free crystal's permittivity, both along its normal, is 78.2 mV m/N, along c. The largest shear coefficient of any cut is 10.8 pC/N in size, with the field along (x, y, z) = (0.00, −0.59, 0.81), and the shear in a plane that contains the field. The hydrostatic coefficient, which is the polarisation that an equal pressure on all sides gives, is 1.1 pC/N in size. For a field along the polar axis, in whichever sense gives the larger result, the least of the three principal strain coefficients is −2.9 pC/N.", "The remaining notes are on the crystal's structure and ground state.", "In r²SCAN+rVV10, a gap as narrow as this crystal's is often half the real one, or less."]}, "run_times": {"this_property": ["r²SCAN+rVV10 finite-difference Γ-point phonons with their ground state (8 atoms, 196 k-points): 1.8 min on 16 vCPUs (AMD EPYC).", "r²SCAN DFPT permittivity and Born charges with their ground state (8 atoms, 196 k-points, 392-point k-mesh for the density and further k-points of its own for the field's response): 97 s on 4 vCPUs (AMD EPYC 9R45).", "r²SCAN+rVV10 single point with Berry-phase polarisation, 5 runs (8 atoms, 11×11×11 k-mesh): 65 s to 2.1 min each on 16 vCPUs (AMD EPYC), summing to 9.0 min.", "Together these used 3.0 vCPU-hours."]}}